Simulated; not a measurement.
{"formula": "Pd4CuAu3", "space_group": "I4/mmm", "property": "electric field gradients and quadrupole couplings", "method": {"name": "r²SCAN", "program": "our DFT code", "known_error": "In our tests on 74 crystals, 83 quadrupole couplings of various elements lay typically 10% from the measured ones, and within 25% four times in five, though small ones can be far off."}, "notes": ["The gradients are for atoms at rest. Vzz is the tensor's principal value of largest size. A coupling is the size of eQVzz/h, for the isotope's tabulated quadrupole moment Q (Stone, IAEA, INDC(NDS)-0833, 2021). A site's number counts its element's sites in the structure's order. The gradients are calculated with harder PAW data than usual, which can change the gradients at elements other than Au by about a tenth.", "Spin–orbit coupling is left out, which can move the gradients at and beside Au. In our tests it moved some heavy elements' by next to nothing, and Bi's in Bi₂Se₃ by over half.", "The gradient at Pd is what is left of large parts that cancel. In our repeats of gradients over 0.3 × 10²¹ V/m² that passed our other checks, our DFT code's and VASP's sizes differed by over a quarter at 3 of 36 sites of Pd and 12 of 55 of Pt."], "caution": "Some of these results are doubtful; see the notes after them.", "values": {"sites": {"Pd": {"Vzz_1e21_V_per_m2": -2.31, "asymmetry": 0.74, "isotope": "105Pd", "quadrupole_coupling_size_MHz": 36.8, "highest_NQR_line_MHz": 10.2}, "Cu": {"Vzz_1e21_V_per_m2": -0.39, "asymmetry": 0.0, "isotope": "63Cu", "quadrupole_coupling_size_MHz": 2.05, "highest_NQR_line_MHz": 1.03}}}, "structure": {"cell": {"a": 3.96, "c": 15.802}, "sites": [["Pd", "8g", 0, 0.5, 0.1203], ["Cu", "2a", 0, 0, 0], ["Au", "2b", 0, 0, 0.5], ["Au", "4e", 0, 0, 0.25]], "relaxed_in": "r²SCAN", "starting_structure": "a calculated one from the Alexandria database"}, "ground_state": {"method": "r²SCAN", "program": "our DFT code", "energy_above_hull_meV_per_atom": 20, "magnetic_order": "none"}, "notes_on_the_results": {"notes": ["At Au2, a coarser mesh of k-points changes the gradient by 22%.", "By Löwdin's projections, Au1's d orbitals hold 9.72 electrons, and dxy + dx²−y² − (dxz + dyz)/2 − dz² is 0.00, with z along the axis of Vzz; Au2's d orbitals hold 9.73 electrons, and dxy + dx²−y² − (dxz + dyz)/2 − dz² is −0.01, with z along the axis of Vzz. These counts move charge from anions to cations, so they compare only between sites with like neighbours, and to about 0.03 electron. A positive imbalance makes Vzz more positive, but uneven p orbitals, which aren't counted, often outweigh it.", "At Pd and Cu, a coarser mesh of k-points may change the gradient by up to a quarter, or by 0.04 × 10²¹ V/m² where it is small."]}, "run_times": {"this_property": ["Our DFT code, r²SCAN single point with electric field gradients (8 atoms, 3,087 k-points, 800 eV cutoff): 36 s on 16 vCPUs (AMD EPYC).", "Our DFT code, r²SCAN single point with electric field gradients (8 atoms, 1,600 k-points, 800 eV cutoff): 84 s on 4 vCPUs (AMD EPYC).", "Our DFT code, r²SCAN single point (8 atoms, 800 k-points): 35 s on 4 vCPUs (AMD EPYC).", "Together these used 18 vCPU-minutes."]}}